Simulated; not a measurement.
{"formula": "CaTiN2", "space_group": "R-3m", "property": "relaxed structure and formation energy", "method": {"name": "r²SCAN", "program": "dft", "known_error": "On compounds other than oxides and halides in our tests, it missed measured formation enthalpies by 0.06 eV per atom and volumes by 1.6% on average. Its competing phases and elements may have used any of our builds. Put on one zero, their energies agreed within 0.13 meV per atom in nine of ten, but about one magnetic run in fifty ended in another state."}, "notes": ["A learned potential took the relaxation's first steps, and DFT finished it. No distortion of lower symmetry was looked for, except any that an order of spins or orbitals brings, so the crystal may be unstable against one.", "The hull is built from a list of measured and predicted phases of these elements, in the same method. Most of those were relaxed by a learned potential and then loosely by DFT, which in a few left the potential's cell as it was.", "In our tests the cohesive energies of 22 transition metals missed by 0.4 eV per atom on average, and a compound carries its elements' errors in proportion.", "The formation energy is relative to fcc Ca, ω-Ti (lower in r²SCAN than its usual form) and N₂ molecules."], "caution": "Some of these results are doubtful; see the notes after them.", "structure": {"cell": {"a": 3.124, "c": 16.346}, "sites": [["Ca", "3a", 0, 0, 0], ["Ti", "3b", 0, 0, 0.5], ["N", "6c", 0, 0, 0.235]], "relaxed_in": "r²SCAN", "before_relaxation": {"source": "a calculated one from the Alexandria database", "space_group": "R-3m", "cell": {"a": 3.142, "c": 16.424}, "sites": [["Ca", "3a", 0, 0, 0], ["Ti", "3b", 0, 0, 0.5], ["N", "6c", 0, 0, 0.2351]]}}, "values": {"formation_energy_eV_per_atom": -1.605, "energy_above_hull_meV_per_atom": 35, "cohesive_energy_eV_per_atom": 5.69, "band_gap_eV": 0.26, "gap_is_direct": false, "least_direct_gap_eV": 1.33, "density_g_per_cm3": 4.18, "volume_Å3_per_atom": 11.51, "magnetic_order": "none", "dimensions_of_bonding": 3, "is_polar": false, "nearest_neighbours_Å": {"Ti–N": 2.12, "Ca–N": 2.42}, "neighbours": {"Ca": "6 N at 2.42 Å [CaN₆ octahedron, angles 81 to 99°]", "Ti": "6 N at 2.12 Å and 6 Ti at 3.12 Å [TiN₆ octahedron, angles 85 to 95°]", "N": "3 Ti at 2.12 Å and 3 Ca at 2.42 Å"}, "shortest_distances_of_other_pairs_Å": {"Ca–Ca": 3.12, "Ca–Ti": 3.27}, "lowest_mixture_of_other_formulas": [{"formula": "Ca5Ti2N6", "space_group": "P-1", "share_of_atoms": 0.542, "formation_energy_eV_per_atom": -1.433, "structure_is_by_analogy": true}, {"formula": "CaTi4N6", "space_group": "Cmcm", "share_of_atoms": 0.458, "formation_energy_eV_per_atom": -1.683, "structure_is_from": "Alexandria"}], "energy_above_that_mixture_meV_per_atom": -58}, "measured": ["Measured on CaTiN2 (Pmmn): volume 13.41 Å³/atom (293 K, diffraction)."], "notes_on_the_results": {"notes": ["With a gap as narrow as this crystal's, r²SCAN can put the wrong valley lowest, as it does in Ge.", "Through its 6 N, Ca shares edges with 6 Ca and 6 Ti, and corners with 6 Ti. Through its 6 N, Ti shares edges with 6 Ca and 6 Ti, and corners with 6 Ca.", "The crystal lies 35 meV per atom above another structure of this formula, a measured one (COD 4002732) in space group Pmmn. That structure has a formation energy of −1.640 eV per atom and 13.3 Å³ per atom, and is listed with 8 atoms in its primitive cell. On its own mesh of k-points, that structure's gap is 1.1 eV in r²SCAN.", "The relaxed crystal is itself among the listed phases, one built by analogy with a form of CaHfN₂.", "No lower state came from starting with parallel or opposed spins.", "The band gap is indirect, from Γ to the zone-boundary point k = (0, 0.5, 1). The least direct gap lies at the zone-boundary point k = (0, 0.5, 1). Here k is in the reciprocal axes of the conventional cell.", "In r²SCAN, a gap as narrow as this crystal's is often half the real one, or less."]}, "run_times": {"relaxation_and_ground_state": ["The learned potential PET-MAD, first guess at the structure, which DFT may not use (4 atoms): 15 s on 4 vCPUs (AMD EPYC).", "r²SCAN single point, 5 runs: from 4 s (4 atoms, 256 k-points, light settings) to 11 s (8 atoms, 128 k-points, spin-polarised, light settings) on 4 vCPUs (Intel Xeon), summing to 34 s.", "r²SCAN relaxation (4 atoms, 400 k-points, 5 steps): 7 s on 4 vCPUs (Intel Xeon).", "r²SCAN single point with band energies, 2 runs (4 atoms, 500 k-points): 6 s (bands at 8 k-points) and 8 s (bands at 300 k-points) on 4 vCPUs (Intel Xeon).", "Together these used 4.7 vCPU-minutes."]}}